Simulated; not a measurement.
{"formula": "C10H14N2O8P2Zn2", "space_group": "P2_1/c", "property": "surface energy and band edges", "of": {"face": "(1 0 -1)", "terminations": ["half a plane of H, with HO (out of HO2) at 0.90 Å, HP at 1.25 Å, CH at 1.67 Å, CO2 at 1.93 Å, H at 2.19 Å, ZnN at 2.31 Å, C at 2.44 Å, C at 2.72 Å, C at 2.84 Å, C at 3.13 Å, C at 3.26 Å, C at 3.53 Å, ZnN at 3.66 Å, H at 3.79 Å, CO2 at 4.04 Å, CH at 4.30 Å, H at 4.57 Å, HP at 4.72 Å, HO2 at 5.07 Å and 2 H at 5.57 Å beneath it as cut", "H, with O (out of HO2) at 0.50 Å, 2 H at 1.00 Å, half a plane of H at 1.34 Å and HO2 at 1.87 Å beneath it as cut"]}, "method": {"name": "r²SCAN+rVV10 on a slab, with HSE06 for the band edges that are marked so", "program": "dft", "known_error": "In our tests on ten faces, ionisation energies were on average 0.4 eV off in HSE06 and 0.8 in r²SCAN, and up to 1.1 and 1.7 too low (MgO), and seven faces' affinities 0.3 and 0.4 eV off on average, and up to 0.9 and 1.2; the surface energy is untested."}, "notes": ["The band edges are the crystal's own, and leave out the face's states in the gap, which either side may hold.", "Layers, chains or molecules can stay where the learned potential left them, with forces under the limit, so the outer atoms' moves are unsure.", "The cut isn't flat, but goes round some atoms.", "The cut breaks only hydrogen bonds, 1.4 H···O (1.98 Å) per nm², for the two new faces together.", "The slab's two sides differ, so its energy and stress are their means, and any pair of numbers is in the order of the terminations.", "The slab is bare and stoichiometric. A learned potential (PET-OMat) chose its cut and starting positions, from which r²SCAN+rVV10 relaxed it, with its middle held. A reconstruction may have been missed.", "The remaining notes are on the crystal's structure and ground state.", "The gap in r²SCAN+rVV10 is typically 20 to 30% too narrow, by our tests."], "values": {"mean_surface_energy_J_per_m2": 0.18, "cleavage_energy_meV_per_A2": 22.4, "ionisation_energy_eV": [6.68, 6.44], "electron_affinity_eV": [3.65, 3.42], "ionisation_energy_hse06_eV": [7.51, 7.27], "electron_affinity_hse06_eV": [3.31, 3.06], "filled_surface_states_above_valence_top_eV": 0.42, "empty_surface_states_below_conduction_bottom_eV": 0.13, "mean_tensile_surface_stress_averaged_over_directions_N_per_m": 0.2, "outer_atoms_move_out_from_slab_middle_A": [{"H": 0.1}, {"H": 0.21}]}, "structure": {"cell": {"a": 11.209, "b": 5.072, "c": 16.4, "beta": 123.74}, "sites": [["N", "4e", 0.1903, 0.2025, 0.2478], ["H", "4e", 0.0542, 0.2454, 0.901], ["H", "4e", 0.0893, 0.5985, 0.7713], ["H", "4e", 0.1579, 0.1409, 0.5385], ["H", "4e", 0.2618, 0.6719, 0.5315], ["H", "4e", 0.2835, 0.0086, 0.7112], ["H", "4e", 0.4763, 0.5721, 0.7405], ["H", "4e", 0.4717, 0.6388, 0.8285], ["Zn", "4e", 0.3275, 0.2209, 0.8915], ["C", "4e", 0.0201, 0.5832, 0.6197], ["C", "4e", 0.0388, 0.0435, 0.0517], ["C", "4e", 0.0979, 0.0002, 0.2161], ["C", "4e", 0.1348, 0.255, 0.0857], ["C", "4e", 0.2077, 0.1713, 0.6832], ["P", "4e", 0.339, 0.6984, 0.9991], ["O", "4e", 0.2677, 0.072, 0.4623], ["O", "4e", 0.3251, 0.6459, 0.4148], ["O", "4e", 0.4587, 0.7199, 0.7705], ["O", "4e", 0.4926, 0.6749, 0.0885]], "relaxed_in": "r²SCAN+rVV10", "starting_structure": "a measured one from the Crystallography Open Database", "slab": {"atoms": 152, "thickness_A": 22.2, "surface_cell": {"a": 5.07, "b": 13.8, "gamma": 90.0}}}, "ground_state": {"method": "r²SCAN+rVV10", "program": "dft", "energy_above_hull_meV_per_atom": 185, "magnetic_order": "none"}, "run_times": {"this_property": ["The learned potential PET-OMat, first guess at the structure, which DFT may not use (76 atoms): 21 s on 4 vCPUs (AMD EPYC).", "The learned potential PET-OMat, screening and relaxations of candidate slabs, 6 runs: from 12 s (at most 128 atoms) to 24 min (at most 200 atoms, 5 faces) on 16 vCPUs (AMD EPYC), summing to 52 min.", "r²SCAN+rVV10 single point, 14 runs: from 8 s (76 atoms, 3 k-points, cell with vacuum) to 2.5 min (228 atoms, 8 k-points, cell with vacuum) on 16 vCPUs, summing to 9.4 min.", "r²SCAN+rVV10 relaxation in a fixed cell, 6 runs (cell with vacuum): from 63 s (76 atoms, 8 k-points, 11 steps) to 4.4 min (228 atoms, 4 k-points, 21 steps) on 16 vCPUs (AMD EPYC), summing to 15 min.", "r²SCAN+rVV10 single point with band energies, 5 runs: from 6 s (76 atoms, 12 k-points, bands at 1 k-point) to 3.2 min (228 atoms, 4 k-points, bands at 13 k-points, cell with vacuum) on 16 vCPUs, summing to 8.6 min.", "HSE06 single point with band energies (76 atoms, 8 k-points, bands at 3 k-points): 29 s on 32 vCPUs (AMD EPYC).", "HSE06 single point, 3 runs (3 k-points, cell with vacuum): from 77 s (76 atoms) to 4.2 min (152 atoms) on 16 vCPUs, summing to 8.6 min.", "Together these used 25 vCPU-hours.", "These runs were for 3 cuts of its faces together."]}}